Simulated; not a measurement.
{"reaction": "Nb(vinyl)F4 → NbF4 + vinyl", "what": "Loss of vinyl from tetrafluoro(vinyl)niobium as a radical, in the gas", "ligands": {"vinyl": "vinyl"}, "about": "Each species is calculated as one uncharged molecule in vacuum, in its lowest form found, whatever its form in a real solid, liquid or vapour. Molecules are chosen to fill series, and some have never been made.", "series": ["Loss of X from NbF4X as a radical, in the gas"], "method": {"program": "The DFT code, in Gaussian basis sets, with all electrons and scalar relativity (X2C).", "structures": "Shapes, conformers and spins were searched with the learned potential OrbMol-v2. The lowest few of each spin were then relaxed in PBE0-D3(BJ), which also gave the harmonic vibrations. That used x2c-TZVPPall on C and H, and the energies' basis on other atoms.", "energies": "Single points on those structures, each with a search for lower electronic states, in x2c-TZVPPall (quadruple zeta from K on) with added diffuse functions, and with no counterpoise correction. Open shells are unrestricted, and so is a singlet where that lowers it. Each species has the spin that is lowest in ωB97M-V, which is the main method. ωB97M(2) is a double hybrid. Its second-order term can fail badly for a partly filled d shell, above all in the first row.", "CCSD(T)": "On restricted Hartree–Fock orbitals, in x2c-TZVPPall, plus MP2's change on going to x2c-QZVPPall with added diffuse functions. Hf to Hg instead have cc-pwCVTZ-PP and cc-pwCVQZ-PP, with core potentials. The valence is correlated, with any shells just under it, and the rest is frozen. It isn't extrapolated to a complete basis.", "thermal_terms": "An ideal gas at 1 bar, of rigid rotors with PBE0-D3(BJ)'s unscaled harmonic vibrations. The entropy of modes under about 100 cm⁻¹ is damped by Grimme's formula. Only one conformer counts, so entropies and free energies of floppy molecules are rough. All the methods share these terms, and the spin–orbit shift.", "charges_and_bond_orders": "Intrinsic charges and spin populations come from the DFT code's own form of intrinsic atomic orbitals, and bond orders are Wiberg–Mayer indices in similar orbitals.", "spin_orbit_coupling": "Its shift is that of self-consistent two-component PBE0, in a triple-zeta basis with spin–orbit core potentials on heavy atoms. A light degenerate radical has its first-order lowering instead, and a free F, Cl or Br atom has its hydride's shift plus that lowering (an atom's from the DFT code's built-in PBE atom)."}, "check_against_measurements": "This reaction counts as unchecked, as the check had too few cases like it. On 30 measured transition metals' bond enthalpies (nearly all to F, Cl or methyl, and none of them to Zr or Hf), ωB97M-V is off by a mean of 18 kJ/mol (4.8%), and passes the marks that were set beforehand.", "check_of_the_search": "Of 139 random reactions that were searched again, with 2.5 times the effort and other random starts, 0 of 263 species and 2 of 32 saddles came out over 4 kJ/mol lower. The largest fall in a barrier was 41 kJ/mol (13%). The reaction enthalpies moved by a mean of 0.1 kJ/mol (0.04%). That leaves out 1 whose repeat hadn't ended.", "products_less_reactants": {"enthalpy_at_298_K_kJ_per_mol": {"ωB97M-V": 261.1, "PBE0-D3(BJ)": 259.1, "r²SCAN-D4": 264.7, "ωB97M(2)": 271.1, "CCSD(T)": 269.6}, "agreement": "The 5 values agree on its sign. They span 12 kJ/mol, or 5% of ωB97M-V's.", "its_parts_kJ_per_mol": {"ωB97M-V electronic energy": 273.8, "spin–orbit shift": -0.2, "PBE0-D3(BJ) zero-point energy": -15.9, "heating to 298 K": 3.4}, "PBE0-D3(BJ)_entropy_at_298_K_J_per_mol_K": 178, "ωB97M-V_Gibbs_energy_at_1_bar_kJ_per_mol": {"298 K": 208, "500 K": 171, "700 K": 135}, "D3(BJ)_dispersion's_part_of_PBE0's_value_kJ_per_mol": 9.2}, "the_broken_bond_in_PBE0-D3(BJ)": {"ligand": "vinyl", "distances_Å": {"Nb–C": 2.119}, "bond_order": 0.91, "relaxed_force_constant_N_per_m": 233, "ligand's_intrinsic_charge_e": -0.2, "ligand's_Bader_charge_e": -0.31, "electronic_energy_to_part_the_unrelaxed_fragments_kJ_per_mol": 336, "their_relaxation_afterwards_kJ_per_mol": {"the rest": -48, "the ligand": -16}}, "ceilings_on_the_rate": {"method": "A rough ceiling, as no path was searched: the equilibrium constant, times the rate at which the two products would rejoin if every collision of hard spheres 5 Å across did so, and at most kT/h. A barrier to rejoining, a change of spin or the need to line up makes the real rate lower, perhaps by powers of ten. It's the forward rate alone, in the high-pressure limit, so a small molecule at a reactor's pressure can be far slower, and a surface far faster. The rates aren't checked against measurements, and an error of 10 kJ/mol changes one 8-fold at 300 °C. The methods share their entropies, whose error can be tenfold too, and isn't in the spread.", "200 °C": {"log10_of_the_rate_per_s": {"ωB97M-V": -9.5, "PBE0-D3(BJ)": -9.3, "r²SCAN-D4": -9.9, "ωB97M(2)": -10.7, "CCSD(T)": -10.5}, "spread_across_methods_in_powers_of_ten": 1.3, "in_ωB97M-V": {"set_by": "the products' parting", "ΔH_kJ_per_mol": 260, "log10_of_the_prefactor_of_exp(−ΔH/RT)_per_s": 19.2}}, "300 °C": {"log10_of_the_rate_per_s": {"ωB97M-V": -4.5, "PBE0-D3(BJ)": -4.4, "r²SCAN-D4": -4.9, "ωB97M(2)": -5.4, "CCSD(T)": -5.3}, "spread_across_methods_in_powers_of_ten": 1.1, "in_ωB97M-V": {"set_by": "the products' parting", "ΔH_kJ_per_mol": 259, "log10_of_the_prefactor_of_exp(−ΔH/RT)_per_s": 19.1}}, "400 °C": {"log10_of_the_rate_per_s": {"ωB97M-V": -1.0, "PBE0-D3(BJ)": -0.9, "r²SCAN-D4": -1.3, "ωB97M(2)": -1.8, "CCSD(T)": -1.7}, "spread_across_methods_in_powers_of_ten": 0.9, "in_ωB97M-V": {"set_by": "the products' parting", "ΔH_kJ_per_mol": 258, "log10_of_the_prefactor_of_exp(−ΔH/RT)_per_s": 19.0}}}, "species": [{"species": "Nb(vinyl)F4", "name": "tetrafluoro(vinyl)niobium", "formula": "C2H3F4Nb", "spin": "singlet", "starts_relaxed": {"by the learned potential": 32, "by DFT, until clearly higher": 1}, "in_PBE0-D3(BJ)": {"bonds_to_the_centre": [{"ligand": "vinyl", "count": 1, "distances_Å": {"Nb–C": 2.119}, "bond_order": 0.91, "relaxed_force_constant_N_per_m": 233, "ligand's_intrinsic_charge_e": -0.2}, {"ligand": "F", "count": 2, "distances_Å": {"Nb–F": 1.841}, "bond_order": 0.85, "relaxed_force_constant_N_per_m": 452, "ligand's_intrinsic_charge_e": -0.44}, {"ligand": "F", "count": 2, "distances_Å": {"Nb–F": 1.868}, "bond_order": 0.81, "relaxed_force_constant_N_per_m": 417, "ligand's_intrinsic_charge_e": -0.47}], "angles_degrees": {"C–Nb–F": [85, 86, 117], "F–Nb–F": [92, 126, 171]}, "centre's_charge_e": {"intrinsic": 2.02, "Bader": 2.88}, "dipole_moment_D": 2.03, "highest_filled_level_eV": -8.91, "orbital_gap_eV": 5.97, "zero_point_energy_kJ_per_mol": 133.7, "entropy_at_298_K_J_per_mol_K": 392, "strongest_harmonic_infrared_bands_[cm⁻¹,km/mol]": [[544, 44], [645, 49], [687, 296], [705, 113], [731, 232]], "atoms_Å": "Nb 0.000 0.000 0.000; C 0.067 0.680 -2.998; C -0.349 -0.193 -2.081; H -0.140 0.530 -4.054; H 0.624 1.572 -2.734; H -0.907 -1.074 -2.391; F -1.269 0.899 0.986; F -0.939 -1.610 0.125; F 1.538 -0.760 0.669; F 0.893 1.585 -0.426"}}, {"species": "NbF4", "name": "niobium tetrafluoride", "formula": "F4Nb", "spin": "doublet", "⟨S²⟩_in_ωB97M-V": 0.751, "starts_relaxed": {"by the learned potential": 16, "by DFT, until clearly higher": 6}, "in_PBE0-D3(BJ)": {"bonds_to_the_centre": [{"ligand": "F", "count": 4, "distances_Å": {"Nb–F": 1.856}, "bond_order": 0.85, "relaxed_force_constant_N_per_m": 442, "ligand's_intrinsic_charge_e": -0.47}], "angles_degrees": {"F–Nb–F": [100, 130]}, "centre's_charge_e": {"intrinsic": 1.89, "Bader": 2.62}, "centre's_intrinsic_spin_population": 0.93, "dipole_moment_D": 0.0, "highest_filled_level_eV": -6.53, "orbital_gap_eV": 3.97, "zero_point_energy_kJ_per_mol": 21.6, "entropy_at_298_K_J_per_mol_K": 336, "strongest_harmonic_infrared_bands_[cm⁻¹,km/mol]": [[164, 59], [657, 118], [711, 485]], "atoms_Å": "Nb 0.000 0.000 0.000; F 0.040 1.350 -1.274; F -0.853 -0.076 1.647; F 1.773 0.017 0.551; F -0.960 -1.292 -0.924"}}, {"species": "vinyl", "name": "vinyl radical", "formula": "C2H3", "smiles": "[CH]=C", "spin": "doublet", "⟨S²⟩_in_ωB97M-V": 0.762}], "run_times": ["search over shapes, conformers and spins, with the learned potential OrbMol-v2, 3 runs (5 to 10 atoms): 14 to 60 s each on 4 vCPUs (AMD EPYC).", "PBE0-D3(BJ) relaxations and vibrations, in the DFT code, 3 runs (5 to 10 atoms): 19 to 573 s each on 4 vCPUs (AMD EPYC).", "single points in four functionals, with PBE0's charges and bond orders, in the DFT code, 3 runs (5 to 10 atoms): 16 to 113 s each on 4 vCPUs (AMD EPYC).", "PBE0 single points without and with spin–orbit coupling, in the DFT code, 3 runs (5 to 10 atoms): 5 to 21 s each on 4 vCPUs (AMD EPYC).", "CCSD(T) in a triple-zeta basis, and MP2 in a quadruple-zeta one, in the DFT code (10 atoms): 114 s on 16 vCPUs (AMD EPYC).", "CCSD(T) in a triple-zeta basis, and MP2 in a quadruple-zeta one, in the DFT code (5 atoms): 115 s on 8 vCPUs (AMD EPYC).", "CCSD(T) in a triple-zeta basis, and MP2 in a quadruple-zeta one, in the DFT code (5 atoms): 8 s on 4 vCPUs (AMD EPYC).", "PBE0-D3(BJ) single points of the two unrelaxed fragments, in the DFT code (5 atoms): 9 s on 4 vCPUs (AMD EPYC)."]}